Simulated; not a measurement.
{"series": "A free film of polar orthorhombic (Pca2₁) Hf0.5Zr0.5O2 with (111) faces, 8 layers of cations thick, at its crystal's own lattice, with 4 × (H2O taken up) on each face of the cell", "what_changes": "what cancels the polarisation's bound charge", "about": "These values are gathered from the members' own records, and the series may have further members that aren't given here. A pair of members is compared in the methods that have both. The methods disagree on it if two put it in opposite orders, each by more than any stated margin, and it's otherwise too close to tell if one is within that margin. Signs are counted likewise. A percentage is null where the mean size is within the margin. Agreement between methods doesn't show that they're right.", "quantities": [{"quantity": "the film's energy over the compound's usual crystal, against free H2O at 0 K, in meV per cation", "methods_and_checks": [{"for": ["nothing"], "about": "Single points, in VASP unless another code is named, on r²SCAN+rVV10 structures that the learned potential PET-MAD searched, at 0 K with static nuclei. One-shot HSE06 is HSE06's energy and levels on r²SCAN+rVV10's orbitals, without self-consistency. r²SCAN+rVV10's adsorption energies of water, with no vibrations, against 10 heats measured on oxides' powders: 39% off on average (our mark is 25%), and 10 are too large in size; the changes between them are 59% off (mark 50%), and 26 of 33 go the right way. This missed our marks. r²SCAN+rVV10's adsorption energies of water and ammonia, with no vibrations, against 6 from thermal desorption off single faces of TiO2 and MgO: 24% off on average (our mark is 25%), and 5 are too large in size; the changes between them are 40% off (mark 50%), and 6 of 6 go the right way. This met our marks. r²SCAN+rVV10's surface energies with water, against 7 measured on powders: 62% off on average (our mark is 25%), and 0 are too large in size; the changes between them are 92% off (mark 50%), and 13 of 17 go the right way. This missed our marks. A search with twice the effort, from another seed, found a lower form, by over 0.02 J/m², in 3 of 34 films with an ending or moved ions that keep their phase. The largest gain was 0.09 J/m², or 8% of their mean surface energy. The records give the forms so found, but a film with no such start may have missed as much."}, {"for": ["1 × (H⁺ taken off on the polarisation's positive face and H⁺ added on its negative one)"], "about": "Single points, in VASP unless another code is named, on r²SCAN+rVV10 structures that the learned potential PET-MAD searched, at 0 K with static nuclei. One-shot HSE06 is HSE06's energy and levels on r²SCAN+rVV10's orbitals, without self-consistency. It hasn't been checked against measurements. A search with twice the effort, from another seed, found a lower form, by over 0.02 J/m², in 3 of 34 films with an ending or moved ions that keep their phase. The largest gain was 0.09 J/m², or 8% of their mean surface energy. The records give the forms so found, but a film with no such start may have missed as much."}], "members": [{"member": "nothing", "note": "Its faces have over 11 μC/cm² of uncancelled charge. Some of its molecules are on no cation, and its levels depend on how those are turned, so they aren't compared.", "r²SCAN+rVV10": 24.1, "r²SCAN": 31.5, "PBEsol": 21.3, "LDA": -46.5, "one-shot HSE06": 63.1}, {"member": "1 × (H⁺ taken off on the polarisation's positive face and H⁺ added on its negative one)", "note": "Some of its molecules are on no cation, and its levels depend on how those are turned, so they aren't compared.", "r²SCAN+rVV10": -15.3, "r²SCAN": -3.4, "PBEsol": -15.1, "LDA": -87.1, "one-shot HSE06": 36.5}], "agreement": {"margin": 3.0, "all methods": {"on_each_member's_sign": {"agree": 0, "disagree": 2}, "on_each_pair's_order": {"agree": 1, "disagree": 0}}, "r²SCAN against r²SCAN+rVV10": {"on_each_member's_sign": {"agree": 2, "disagree": 0}, "on_each_pair's_order": {"agree": 1, "disagree": 0}, "mean_difference": 9.65, "mean_absolute_difference_as_percent_of_the_mean_size": 49.0, "mean_absolute_difference_in_changes_between_members_as_percent_of_their_mean_size": 11.4}, "PBEsol against r²SCAN+rVV10": {"on_each_member's_sign": {"agree": 2, "disagree": 0}, "on_each_pair's_order": {"agree": 1, "disagree": 0}, "mean_difference": -1.3, "mean_absolute_difference_as_percent_of_the_mean_size": 7.6, "mean_absolute_difference_in_changes_between_members_as_percent_of_their_mean_size": 7.6}, "LDA against r²SCAN+rVV10": {"on_each_member's_sign": {"agree": 1, "disagree": 1}, "on_each_pair's_order": {"agree": 1, "disagree": 0}, "mean_difference": -71.2, "mean_absolute_difference_as_percent_of_the_mean_size": 361.4, "mean_absolute_difference_in_changes_between_members_as_percent_of_their_mean_size": 3.0}, "one-shot HSE06 against r²SCAN+rVV10": {"on_each_member's_sign": {"agree": 1, "disagree": 1}, "on_each_pair's_order": {"agree": 1, "disagree": 0}, "mean_difference": 45.4, "mean_absolute_difference_as_percent_of_the_mean_size": 230.5, "mean_absolute_difference_in_changes_between_members_as_percent_of_their_mean_size": 32.5}}}, {"quantity": "the polar shift in the film's middle, as a percentage of the crystal's", "methods_and_checks": ["Single points, in VASP unless another code is named, on r²SCAN+rVV10 structures that the learned potential PET-MAD searched, at 0 K with static nuclei. One-shot HSE06 is HSE06's energy and levels on r²SCAN+rVV10's orbitals, without self-consistency. It hasn't been checked against measurements. A search with twice the effort, from another seed, found a lower form, by over 0.02 J/m², in 3 of 34 films with an ending or moved ions that keep their phase. The largest gain was 0.09 J/m², or 8% of their mean surface energy. The records give the forms so found, but a film with no such start may have missed as much. With hydrogen on the faces, the levels depend on which of several nearly tied arrangements is lowest. In 33 of our first 94 watered films with several forms, those within 0.1 eV of each other differed by over 0.5 eV in the vacuum's step, and by up to 1.9 eV, or 30% of an ionisation energy."], "members": [{"member": "nothing", "note": "Its faces have over 11 μC/cm² of uncancelled charge. Some of its molecules are on no cation, and its levels depend on how those are turned, so they aren't compared.", "r²SCAN+rVV10": 75.0}, {"member": "1 × (H⁺ taken off on the polarisation's positive face and H⁺ added on its negative one)", "note": "Some of its molecules are on no cation, and its levels depend on how those are turned, so they aren't compared.", "r²SCAN+rVV10": 104.0}]}]}